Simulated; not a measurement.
{"material": "amorphous Si₀.₆Ti₀.₄O₂ on AlGaAs₂", "family": "amorphous insulators on silicon, germanium and other cubic channels", "design": {"channel": "AlGaAs2", "host": "Si", "guest": "Ti", "share": 0.4, "nitrogen": 0}, "what": "band alignment of amorphous Si₀.₆Ti₀.₄O₂ and AlGaAs₂(001), as the mean of 10 stacks", "method": "A stack is periodic, with two abrupt interfaces on AlGaAs₂(001), and has no native oxide, interlayer, hydrogen or fixed charge. Both of the channel's faces end in Al and Ga. The insulator has just enough extra anions to take the electrons of the faces' cut bonds. The channel is an unstrained, ordered cell of eight atoms, and not a random alloy. The insulator was melted and quenched between the faces by the learned potential PET-MAD, with every mass set to 25 u, under restraints that keep the channel whole, its back bonds free of anions, the anions apart and the film unpolarised. Then r²SCAN relaxed it for up to about eight steps at one k-point, with the channel's inner planes held, and lined up the two sides by the potentials at their atoms. The insulator's edges are medians over 6 cells of the glass alone, which PET-MAD quenched and r²SCAN relaxed. They are from PBE0 with 1/ε∞ of exact exchange, in one snapshot of PET-MAD's zero-point and 300 K vibrations. The channel's edges are HSE06's at r²SCAN's lattice, with the valence edge raised as spin–orbit coupling raises r²SCAN's. The code is our DFT code, but for the channel's lattice and spin–orbit shift and the glass's ε∞, which are VASP's. The optical permittivity is from r²SCAN in VASP.", "check_against_measurements": {"summary": "This method failed its check, against internal photoemission from one group on 12 channels and photoemission from seven groups on silicon. Between channels, a change in the insulator's conduction edge over the channel's valence edge was 0.68 eV off (root mean square), where 0.5 was allowed and predicting no change gives 0.70. A change of insulator was 0.69 eV off for electrons, against 0.64, and 0.87 for holes, against 0.92. Without silica, both were about twice as far off as predicting no change. Against internal photoemission, the conduction edges of insulators other than silica lay 0.5 eV too low on silicon, on average, and 0.5 eV too high on germanium. Barriers for holes were 0.7 eV too high on average, and Al₂O₃'s and HfO₂'s on silicon 0.9 to 2.3 eV too high. Nine of the alloy channels weren't compared, SiGe among them. The channel's gap, which the barrier for electrons subtracts, is unchecked, as are the density, the permittivity and the bonds.", "properties": {}}, "caveats": ["The potential feels no long-range field, and it sets where the ions near the interface end up, and so the interface's dipole. Melting eight pairs again in r²SCAN moved their mean barriers by up to 0.7 eV, and the standard errors leave that out.", "A stack has a gap if r²SCAN gives it over 0.3 eV at its one k-point. The others are averaged in, and the mean is unsound if they are the majority.", "By our own rule, a cell is partly crystallised if its cations' strongest Bragg peak is over half a perfect crystal's. Glassy ones have 0.15 to 0.4 of it, and some lie between.", "The hybrid's gaps of these glasses can miss those of real films by about 2 eV either way. Silica's is 9.9 eV against a measured 8.9 (Afanas'ev and Stesmans, 2000)."], "percent_of_stacks_with_a_gap": 40.0, "channel_gap_ev": 1.736, "values": {"electron_barrier_ev": null, "hole_barrier_ev": null, "insulator_gap_ev": 7.066, "density_g_cm3": 2.41, "optical_permittivity": 2.713}, "standard_errors_of_sampling": {"electron_barrier_ev": 0.206, "hole_barrier_ev": 0.193, "insulator_gap_ev": 0.248, "density_g_cm3": 0.04, "optical_permittivity": 0.055}, "standard_deviation_between_stacks_ev": 0.463, "with_the_glass_edges_from": {"r2scan": {"electron_barrier_ev": null, "hole_barrier_ev": null}, "hse06": {"electron_barrier_ev": null, "hole_barrier_ev": null}, "dielectric_dependent_pbe0_at_rest": {"electron_barrier_ev": null, "hole_barrier_ev": null}}, "partly_crystallised_but_counted_with_the_rest": {"stacks": "0 of 10", "cells_of_the_glass": "0 of 6"}, "definitions": "The barrier for holes is the channel's valence edge less the insulator's, and that for electrons is the insulator's conduction edge less the channel's. By our own rule, the glass's valence edge passes over one filled level for every 20 anions, which in oxides usually puts it 0.2 to 0.7 eV under the highest, and with nitrogen can put it further. Its conduction edge passes over up to as many empty levels that are spread over fewer than ten atoms.", "notes_on_the_results": {"why_null": "Most of this design's stacks have no gap, so charge can cross their interfaces and pin the line-up. The mean barriers are left null, as are those of each stack with no gap."}, "run_times": ["r²SCAN and HSE06 on the channel's crystal in our DFT code (8 atoms): 41 s on 16 vCPUs (AMD EPYC).", "melt, quench and vibrations of the glass with PET-MAD, 6 runs (111 atoms): 844 to 1,694 s each on 4 vCPUs (AMD EPYC, Intel Xeon).", "r²SCAN relaxation of the glass in our DFT code, 6 runs (111 atoms): 128 to 650 s each on 16 vCPUs (AMD EPYC).", "levels of the glass in our DFT code, once with HSE06 and twice with dielectric-dependent PBE0, 6 runs (111 atoms): 292 to 588 s each on 16 vCPUs (AMD EPYC, Intel Xeon).", "melt and quench of the insulator on the channel with PET-MAD, 10 runs (241 atoms): 1,156 to 1,489 s each on 16 vCPUs (AMD EPYC).", "r²SCAN relaxation of the stack in our DFT code, 10 runs (241 atoms): 225 to 850 s each on 16 vCPUs (Intel Xeon)."]}